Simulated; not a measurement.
{"formula": "BaCoSiO4", "space_group": "P6_3", "property": "band gap and magnetic moments under pressure", "method": {"name": "r²SCAN+U (U = 2.3 eV on Co), from cells of slightly less and more volume with the shape and atoms relaxed, at 0 K", "program": "dft", "known_error": "In our tests of r²SCAN on nine mostly stiff crystals without moments, the gap's dE/d ln V was on average 1.0 eV from the measured one and its dE/dP 7 meV per GPa, though a soft crystal's error per GPa can be many times that, and those tests say nothing of a magnet's slopes."}, "notes": ["The remaining notes are on the crystal's structure and ground state.", "In our tests on oxides, the gap in r²SCAN with a U missed measured ones by 0.5 eV on average, and was about as often too wide as too narrow.", "r²SCAN+U can choose the wrong magnetic order, or give one to a crystal that really has none."], "caution": "The crystal's structure or ground state is in some doubt; see the notes after the results.", "values": {"gap_slope_with_pressure_meV_per_GPa": 37.5, "gap_slope_with_log_volume_eV": -2.86, "least_direct_gap_slope_with_log_volume_eV": -2.91, "log_moment_slope_with_log_volume": 0.03, "hydrostatic_bulk_modulus_GPa": 76.1}, "structure": {"cell": {"a": 9.136, "c": 8.683}, "sites": [["Ba", "2a", 0, 0, 0], ["Ba", "2b", "1/3", "2/3", 0.0322], ["Ba", "2b", "1/3", "2/3", 0.538], ["Co", "6c", 0.0132, 0.3279, 0.2219], ["Si", "6c", 0.013, 0.3414, 0.8245], ["O", "6c", 0.0729, 0.3468, 1.0028], ["O", "6c", 0.0852, 0.2367, 0.7289], ["O", "6c", 0.0951, 0.5371, 0.7673], ["O", "6c", 0.1929, 0.7592, 0.3119]], "relaxed_in": "r²SCAN+U (U = 2.3 eV on Co)", "starting_structure": "a calculated one from the Materials Project"}, "ground_state": {"method": "r²SCAN+U", "program": "dft", "energy_above_hull_meV_per_atom": 17, "band_gap_eV": 3.6, "magnetic_order": "antiferromagnetic", "kind_of_order_is_decided_in_this_method": false}, "notes_on_the_results": {"notes": ["With 2% less and more volume (steps of 0.02 in ln V), and the shape and atoms relaxed, in the same magnetic order, the pressure changes by +1.57 and −1.47 GPa, which is a bulk modulus of 76.1 GPa. Each 1% of volume changes a by 0.29% and c by 0.42%.", "The r²SCAN+U gap changes by +59 meV when squeezed and by −56 meV when stretched, so dE/d ln V is −2.86 eV and dE/dP is 37.5 meV per GPa.", "The least direct gap changes by +61 meV when squeezed and by −56 meV when stretched, so its dE/d ln V is −2.91 eV and its dE/dP is 38.2 meV per GPa.", "The integral of the spin density's size, which is 0.43 μB per atom, changes by −0.06% when squeezed and by +0.05% when stretched, so d ln m/d ln V is 0.03.", "The remaining notes are on the crystal's structure and ground state.", "The magnetic order is undecided, since the lowest states are too close to rank with confidence."]}, "run_times": {"this_property": ["r²SCAN+U relaxation in a fixed cell, 7 runs (42 atoms, 80 k-points, spin-polarised): from 5.2 min (3 steps) to 13 min (4 steps) on 16 vCPUs, summing to 62 min.", "r²SCAN+U single point with band energies, 3 runs (42 atoms, 80 k-points, spin-polarised): from 2.8 min to 3.4 min (both of those: bands at 34 k-points) on 16 vCPUs (AMD EPYC), summing to 9.2 min.", "Together these used 19 vCPU-hours."]}}